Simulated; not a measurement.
{"formula": "Ca5Po4Se", "space_group": "Immm", "property": "spin–orbit splittings at the band edges", "method": {"name": "r²SCAN with spin–orbit coupling", "program": "dft", "known_error": "In our tests on 11 semiconductors with no atom heavier than tellurium, r²SCAN's split-off energies were typically 5% under the measured ones (in Carrier and Wei, arXiv:cond-mat/0403409), while its gaps are usually too narrow, and its spin splittings have had only one test against measurement (Sakano et al., arXiv:1205.3005)."}, "notes": ["The bands, and so the gap, were made self-consistent with spin–orbit coupling, with no atom moved.", "The crystal has an inversion, which with time reversal keeps every level twofold, so no band's spins are split.", "Coordinates of k are in the reciprocal axes of the conventional cell.", "The remaining notes are on the crystal's structure and ground state.", "Nearly all the compounds of Po from which the hull is built are copies of like elements' compounds, so a missing competing phase is likelier than usual.", "Without spin–orbit coupling, the gap in r²SCAN+rVV10 of a compound of Pb, Bi or Po can be far wider than the real one, as it is in PbTe and Bi₂Te₃.", "With spin–orbit coupling a gap in r²SCAN+rVV10 is usually too narrow, so it needn't be nearer the real one than the gap without."], "structure": {"cell": {"a": 4.496, "b": 6.406, "c": 22.634}, "sites": [["Ca", "2a", 0, 0, 0], ["Ca", "4i", 0, 0, 0.2027], ["Ca", "4i", 0, 0, 0.4105], ["Po", "4j", 0.5, 0, 0.0997], ["Po", "4j", 0.5, 0, 0.3049], ["Se", "2d", 0.5, 0, 0.5]], "relaxed_in": "r²SCAN+rVV10", "starting_structure": "a guess, made by putting other elements into another crystal's structure, with its cell estimated from like compounds, by learned potentials and a fit to DFT's volumes"}, "values": {"r²SCAN_gap_without_the_coupling_eV": 1.68, "r²SCAN_gap_with_the_coupling_eV": 1.01, "valence_top_at": "Γ", "conduction_bottom_at": "zone-boundary point k = (0.5, 0, 0.5)", "valence_spin_splitting_meV": 0, "valence_spin_splitting_coefficient_α_eV_Å": 0, "conduction_spin_splitting_meV": 0, "conduction_spin_splitting_coefficient_α_eV_Å": 0}, "ground_state": {"method": "r²SCAN+rVV10", "program": "dft", "energy_above_hull_meV_per_atom": 28, "magnetic_order": "none"}, "notes_on_the_results": {"notes": ["Without the coupling, the valence edge at Γ has three levels within 248 meV. With it, the second pair of levels there lies 199 meV lower than the first, and the third 1.12 eV lower. The closest fit to one threefold level has a split-off energy of 1.01 eV. That doesn't count as a value, since without the coupling another level lies 716 meV lower, and the coupling here may be strong enough to mingle the two.", "Without the coupling, the conduction edge isn't a threefold level that lies clear of the other bands, so it gets no split-off energy."]}, "run_times": {"this_property": ["r²SCAN single point, 2 runs (10 atoms): 16 s (25 k-points) and 37 s (120 k-points) on 4 vCPUs (Intel Xeon).", "r²SCAN single point with band energies, 2 runs (10 atoms, 25 k-points): 26 s (bands at 13 k-points) and 56 s (bands at 52 k-points) on 4 vCPUs (Intel Xeon).", "r²SCAN+SOC single point with band energies (10 atoms, 25 k-points, with a search for the band edges over many further k-points): 9.5 min on 16 vCPUs (Intel Xeon).", "Together these used 2.7 vCPU-hours."]}}